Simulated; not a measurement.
{"material": "amorphous Si₀.₈Al₀.₂O₁.₉ on monolayer MoSe₂", "family": "amorphous insulators on monolayer channels", "design": {"channel": "MoSe2", "host": "Si", "guest": "Al", "share": 0.2, "nitrogen": 0}, "what": "one periodic stack of amorphous Si₀.₈Al₀.₂O₁.₉ and monolayer MoSe₂, with two interfaces", "formula": "Al10Mo12H8O99Se24Si40", "method": "A stack is periodic, with one perfect trigonal prismatic sheet of 12 formula units between the two faces of a film of the insulator. The film was melted and quenched alone by the learned potential PET-MAD, with every mass set to 25 u, and four hydrogens on each face, which extra anions balance (two H₂O in an oxide). Restraints kept it within 21 Å, the anions apart, and each hydrogen on an anion near its face. That potential, with D3's dispersion, laid the sheet on the film and set the stack's height. Then r²SCAN+rVV10 relaxed its atoms for up to about eight steps at Γ, and r²SCAN at one other k-point lined up the sheet and the film's middle by the potentials at their atoms. The insulator's edges are medians over 6 cells of the glass alone, which PET-MAD quenched and r²SCAN relaxed. They are from PBE0 with 1/ε∞ of exact exchange, in one snapshot of PET-MAD's zero-point and 300 K vibrations. The sheet is cut from the 2H crystal, as r²SCAN+rVV10 relaxes that. Its edges are the free sheet's in HSE06, each moved as spin–orbit coupling moves r²SCAN's. The code is our DFT code, but for the crystal, the spin–orbit shifts and the glass's ε∞, which are VASP's.", "check_against_measurements": {"summary": "This method failed its check, against 20 barriers for holes by photoemission on MoS₂ and WS₂ of one or more layers. A change of insulator was 1.31 eV off (root mean square), where 0.5 was allowed and predicting no change gives 1.28. The values were 1.0 eV off, and the worst, one each of TiO₂ and ZnO, 2.5 eV. Three changes of channel on silica were 0.95 eV off, against 0.57. Six conduction edges by internal photoemission were from 0.4 eV too low to 1.4 eV too high. These figures are from before hydrogen was tethered to the anions in the melt. The channel's gap, which the barrier for electrons subtracts, is unchecked, as are the density, the permittivity and the bonds.", "properties": {}}, "caveats": ["The barriers rest on the dipoles of the film's faces, which the potential and the assumed amount of hydrogen set, and the standard errors leave that out. The potential feels no long-range field, and nothing keeps a film unpolarised. So a stack's barriers are for the film's middle, between faces whose own can differ by 2 eV. An insulator that is grown on a sheet may meet it quite differently, and its screening of the sheet's gap isn't included.", "A stack has a gap if r²SCAN gives it over 0.3 eV at its one k-point. The others are averaged in, and the mean is unsound if they are the majority.", "By our own rule, a cell is partly crystallised if its cations' strongest Bragg peak is over half a perfect crystal's. Glassy ones have 0.15 to 0.4 of it, and some lie between.", "The hybrid's gaps of these glasses can miss those of real films by about 2 eV either way. Silica's is 9.9 eV against a measured 8.9 (Afanas'ev and Stesmans, 2000).", "The quick quench leaves defects in some films, such as molecules of water, or silicon with under four anions."], "this_stack": {"electron_barrier_ev": 1.645, "hole_barrier_ev": 5.534, "r2scan_gap_at_one_k_point_ev": 1.995}, "mean_of_all_stacks": {"electron_barrier_ev": 2.297, "hole_barrier_ev": 4.881, "percent_with_a_gap": 100.0}, "partly_crystallised": false, "strongest_bragg_peak_of_the_cations": 0.216, "closest_pair_across_without_hydrogen": {"atoms": "Se–O", "angstrom": 2.99}, "hydrogens_on_no_anion": 0, "oxygens_with_two_or_more_hydrogens": 0, "silicons_with_under_four_anions": 1, "quench_ps": 13.8, "structure_from_learned_potential": {"lattice_angstrom": [[11.46, 0.0, 0.0], [-5.73, 9.924, 0.0], [0.0, 0.0, 28.35]], "sites_fractional": [["Mo", 0.1737, 0.6511, 0.0523], ["Se", 0.8418, 0.3186, 0.9937], ["Se", 0.8405, 0.317, 0.1104], ["Mo", 0.3402, 0.9833, 0.0522], ["Se", 0.007, 0.6506, 0.9938], ["Se", 0.0073, 0.6513, 0.1108], ["Mo", 0.1732, 0.1494, 0.0537], ["Se", 0.84, 0.815, 0.9936], ["Se", 0.8409, 0.8182, 0.1104], ["Mo", 0.3407, 0.4846, 0.0536], ["Se", 0.0098, 0.1522, 0.9938], ["Se", 0.0046, 0.1492, 0.1105], ["Mo", 0.507, 0.8166, 0.0516], ["Se", 0.1754, 0.4842, 0.9943], ["Se", 0.1728, 0.4848, 0.111], ["Mo", 0.5084, 0.3174, 0.0539], ["Se", 0.1738, 0.9848, 0.9942], ["Se", 0.174, 0.9823, 0.1111], ["Mo", 0.6741, 0.6503, 0.0527], ["Se", 0.3407, 0.3164, 0.9974], ["Se", 0.3404, 0.3172, 0.1123], ["Mo", 0.8413, 0.9833, 0.0512], ["Se", 0.5064, 0.6482, 0.9941], ["Se", 0.5084, 0.6528, 0.1112], ["Mo", 0.6746, 0.1507, 0.0518], ["Se", 0.3402, 0.8172, 0.9934], ["Se", 0.3413, 0.8174, 0.1104], ["Mo", 0.8411, 0.4847, 0.0525], ["Se", 0.5072, 0.152, 0.9942], ["Se", 0.5074, 0.1484, 0.1106], ["Mo", 0.0073, 0.8169, 0.0523], ["Se", 0.6729, 0.483, 0.9946], ["Se", 0.6756, 0.4852, 0.1115], ["Mo", 0.0077, 0.3179, 0.0524], ["Se", 0.6739, 0.9837, 0.9929], ["Se", 0.6752, 0.9831, 0.1087], ["O", 0.5186, 0.9827, 0.7693], ["O", 0.3102, 0.3661, 0.376], ["Si", 0.8816, 0.1038, 0.677], ["Al", 0.4043, 0.3848, 0.2712], ["O", 0.2031, 0.0801, 0.7748], ["O", 0.8336, 0.1728, 0.3479], ["Si", 0.1526, 0.4119, 0.2551], ["Si", 0.1166, 0.6605, 0.7384], ["Si", 0.7809, 0.2939, 0.7933], ["Si", 0.2803, 0.662, 0.5654], ["Si", 0.5982, 0.3261, 0.7179], ["O", 0.1969, 0.5754, 0.4612], ["O", 0.3069, 0.2219, 0.2927], ["Al", 0.3196, 0.0206, 0.6358], ["O", 0.704, 0.8194, 0.414], ["O", 0.3458, 0.569, 0.5548], ["O", 0.8701, 0.2359, 0.7691], ["O", 0.6594, 0.2364, 0.2104], ["O", 0.913, 0.0327, 0.6341], ["O", 0.1331, 0.1169, 0.5521], ["O", 0.0998, 0.6275, 0.8456], ["Si", 0.1038, 0.4216, 0.4515], ["O", 0.7068, 0.6531, 0.7758], ["Si", 0.6427, 0.1491, 0.6429], ["O", 0.6057, 0.5788, 0.5411], ["O", 0.7779, 0.5741, 0.2795], ["O", 0.4697, 0.7093, 0.463], ["Si", 0.1111, 0.9727, 0.4192], ["Si", 0.8295, 0.8016, 0.3967], ["Si", 0.1716, 0.8477, 0.3315], ["O", 0.5274, 0.4627, 0.322], ["O", 0.7431, 0.9994, 0.8081], ["Si", 0.7637, 0.6606, 0.5599], ["O", 0.7334, 0.4006, 0.4566], ["O", 0.287, 0.3114, 0.8132], ["O", 0.375, 0.3631, 0.5569], ["O", 0.3212, 0.7645, 0.5214], ["Si", 0.4019, 0.8411, 0.3741], ["O", 0.4854, 0.0083, 0.6421], ["O", 0.6815, 0.2324, 0.3954], ["O", 0.6161, 0.4721, 0.7068], ["O", 0.3806, 0.7509, 0.8055], ["Al", 0.1518, 0.7154, 0.6308], ["O", 0.9659, 0.9461, 0.4001], ["O", 0.9006, 0.3957, 0.5391], ["O", 0.5969, 0.8333, 0.6281], ["O", 0.2756, 0.7918, 0.3378], ["Si", 0.6722, 0.455, 0.3123], ["O", 0.5371, 0.5692, 0.4067], ["O", 0.7643, 0.74, 0.6065], ["Si", 0.948, 0.7472, 0.4786], ["Si", 0.6131, 0.0196, 0.8181], ["O", 0.3383, 0.8228, 0.4281], ["O", 0.1527, 0.0899, 0.8668], ["Si", 0.1646, 0.1562, 0.8146], ["O", 0.085, 0.8877, 0.4675], ["O", 0.7387, 0.1687, 0.4985], ["Si", 0.8782, 0.1, 0.778], ["O", 0.911, 0.8281, 0.2571], ["Si", 0.1727, 0.3133, 0.6733], ["O", 0.804, 0.7489, 0.343], ["O", 0.4087, 0.1189, 0.2346], ["O", 0.7013, 0.1966, 0.5902], ["O", 0.1783, 0.9225, 0.3806], ["O", 0.0159, 0.1372, 0.8056], ["Si", 0.9502, 0.5761, 0.8234], ["O", 0.2057, 0.1334, 0.4266], ["O", 0.2391, 0.8155, 0.7495], ["O", 0.0633, 0.3474, 0.3025], ["O", 0.8351, 0.6107, 0.8428], ["Al", 0.4658, 0.8434, 0.6513], ["O", 0.7136, 0.7478, 0.8648], ["O", 0.0561, 0.2077, 0.3763], ["O", 0.5177, 0.3811, 0.2297], ["Si", 0.9535, 0.5518, 0.5454], ["Si", 0.2926, 0.1509, 0.7279], ["Al", 0.7803, 0.2748, 0.4512], ["O", 0.6166, 0.2581, 0.6696], ["O", 0.1073, 0.6076, 0.5754], ["Si", 0.3884, 0.8372, 0.7602], ["Al", 0.0117, 0.127, 0.587], ["Si", 0.6366, 0.7193, 0.6377], ["O", 0.1856, 0.5668, 0.7582], ["O", 0.1769, 0.2594, 0.6189], ["O", 0.4119, 0.7685, 0.7096], ["O", 0.6662, 0.1774, 0.826], ["O", 0.1937, 0.8709, 0.6144], ["Si", 0.4593, 0.521, 0.5683], ["Si", 0.2684, 0.2193, 0.5804], ["O", 0.8078, 0.1115, 0.2096], ["O", 0.1778, 0.3374, 0.453], ["O", 0.1473, 0.0715, 0.2251], ["Al", 0.9945, 0.9981, 0.2538], ["Si", 0.469, 0.4315, 0.3782], ["O", 0.4543, 0.5576, 0.7453], ["O", 0.3066, 0.5244, 0.85], ["Si", 0.5517, 0.2614, 0.2391], ["O", 0.64, 0.0867, 0.283], ["O", 0.5435, 0.5052, 0.8417], ["Al", 0.6654, 0.1218, 0.343], ["Si", 0.5446, 0.7124, 0.4135], ["O", 0.0184, 0.7312, 0.3198], ["O", 0.3101, 0.4587, 0.2602], ["O", 0.3619, 0.364, 0.9013], ["Si", 0.6056, 0.5951, 0.7314], ["Si", 0.6997, 0.6254, 0.8319], ["O", 0.877, 0.4141, 0.8277], ["O", 0.8703, 0.0314, 0.7273], ["Si", 0.8827, 0.725, 0.2993], ["O", 0.0864, 0.2964, 0.2129], ["O", 0.2386, 0.2495, 0.7074], ["Al", 0.3277, 0.579, 0.7227], ["O", 0.8439, 0.5768, 0.5733], ["O", 0.3182, 0.7275, 0.6181], ["Si", 0.8115, 0.2296, 0.5482], ["Si", 0.9742, 0.2012, 0.3284], ["O", 0.5504, 0.9663, 0.2014], ["O", 0.2503, 0.4738, 0.6755], ["O", 0.6173, 0.3033, 0.2939], ["Si", 0.3793, 0.4348, 0.8498], ["O", 0.7431, 0.1122, 0.6707], ["O", 0.9821, 0.6227, 0.7676], ["O", 0.4594, 0.7349, 0.3724], ["Si", 0.6625, 0.3636, 0.4064], ["O", 0.2145, 0.9549, 0.2894], ["O", 0.3544, 0.1596, 0.6023], ["Si", 0.2703, 0.0935, 0.2602], ["O", 0.6647, 0.715, 0.6926], ["O", 0.9918, 0.6391, 0.4972], ["O", 0.013, 0.2564, 0.6814], ["O", 0.5364, 0.9433, 0.8657], ["O", 0.5065, 0.3279, 0.4027], ["O", 0.2759, 0.0394, 0.6915], ["O", 0.9243, 0.1917, 0.5594], ["O", 0.9638, 0.0842, 0.2945], ["O", 0.13, 0.536, 0.24], ["O", 0.0889, 0.637, 0.683], ["O", 0.4516, 0.2379, 0.7416], ["O", 0.858, 0.764, 0.5193], ["O", 0.9544, 0.3584, 0.4389], ["O", 0.7145, 0.3434, 0.754], ["O", 0.856, 0.7022, 0.431], ["O", 0.505, 0.5731, 0.6218], ["Si", 0.3368, 0.7241, 0.4679], ["O", 0.5212, 0.9881, 0.3666], ["O", 0.7364, 0.4725, 0.3641], ["Si", 0.6679, 0.1007, 0.2281], ["Al", 0.2327, 0.6064, 0.8236], ["Si", 0.1863, 0.2531, 0.4066], ["H", 0.464, 0.9352, 0.216], ["H", 0.1763, 0.5822, 0.2117], ["H", 0.1302, 0.2439, 0.2075], ["H", 0.8949, 0.1931, 0.2124], ["H", 0.4846, 0.8467, 0.8615], ["H", 0.2187, 0.0632, 0.8729], ["H", 0.7882, 0.8364, 0.8589], ["H", 0.2741, 0.2857, 0.9056]]}, "structure_after_r2scan": {"lattice_angstrom": [[11.46, 0.0, 0.0], [-5.73, 9.924, 0.0], [0.0, 0.0, 28.35]], "sites_fractional": [["Mo", 0.1667, 0.5804, 0.0529], ["Se", 0.8338, 0.2469, 0.9942], ["Se", 0.8337, 0.2485, 0.1109], ["Mo", 0.3331, 0.9137, 0.0529], ["Se", 0.0007, 0.581, 0.994], ["Se", 0.9997, 0.5804, 0.1114], ["Mo", 0.1663, 0.0792, 0.0541], ["Se", 0.8334, 0.7477, 0.9943], ["Se", 0.833, 0.7467, 0.1116], ["Mo", 0.3342, 0.4135, 0.0533], ["Se", 0.0005, 0.0803, 0.995], ["Se", 0.9993, 0.0799, 0.1122], ["Mo", 0.5002, 0.747, 0.0531], ["Se", 0.1673, 0.4133, 0.9945], ["Se", 0.1678, 0.4139, 0.1116], ["Mo", 0.5006, 0.2472, 0.0531], ["Se", 0.1666, 0.9143, 0.9945], ["Se", 0.1666, 0.9123, 0.1122], ["Mo", 0.6665, 0.5809, 0.0527], ["Se", 0.332, 0.2442, 0.9958], ["Se", 0.3341, 0.2468, 0.1124], ["Mo", 0.8326, 0.9134, 0.0532], ["Se", 0.4995, 0.5803, 0.9943], ["Se", 0.5007, 0.5808, 0.1119], ["Mo", 0.6667, 0.0801, 0.0529], ["Se", 0.3335, 0.7471, 0.9943], ["Se", 0.3333, 0.7471, 0.1116], ["Mo", 0.8337, 0.4144, 0.0525], ["Se", 0.5002, 0.0806, 0.9942], ["Se", 0.4996, 0.0803, 0.111], ["Mo", 0.0001, 0.7472, 0.0529], ["Se", 0.6662, 0.4139, 0.994], ["Se", 0.6679, 0.4153, 0.1111], ["Mo", 0.0002, 0.2472, 0.0531], ["Se", 0.6667, 0.9135, 0.9942], ["Se", 0.6662, 0.9133, 0.1118], ["O", 0.5171, 0.0011, 0.7704], ["O", 0.3175, 0.3736, 0.3722], ["Si", 0.8814, 0.1251, 0.6769], ["Al", 0.4058, 0.3906, 0.2653], ["O", 0.2019, 0.0989, 0.775], ["O", 0.8237, 0.1184, 0.3509], ["Si", 0.1248, 0.3711, 0.2542], ["Si", 0.1158, 0.6783, 0.7395], ["Si", 0.7801, 0.3123, 0.7938], ["Si", 0.2807, 0.6802, 0.5669], ["Si", 0.5975, 0.3457, 0.7185], ["O", 0.1983, 0.5997, 0.4623], ["O", 0.334, 0.2346, 0.2921], ["Al", 0.317, 0.0388, 0.6362], ["O", 0.6982, 0.8297, 0.4148], ["O", 0.3438, 0.5848, 0.5573], ["O", 0.8692, 0.2552, 0.769], ["O", 0.6708, 0.2513, 0.2045], ["O", 0.9122, 0.055, 0.6335], ["O", 0.1312, 0.1406, 0.5517], ["O", 0.1, 0.6464, 0.8456], ["Si", 0.1174, 0.4445, 0.4525], ["O", 0.7064, 0.6703, 0.7767], ["Si", 0.6403, 0.1677, 0.6433], ["O", 0.6059, 0.5986, 0.5414], ["O", 0.7844, 0.6229, 0.275], ["O", 0.4672, 0.7106, 0.4641], ["Si", 0.1097, 0.9947, 0.4203], ["Si", 0.8317, 0.8276, 0.3965], ["Si", 0.1784, 0.8694, 0.3324], ["O", 0.5341, 0.4854, 0.3161], ["O", 0.7423, 0.0178, 0.8073], ["Si", 0.7645, 0.6842, 0.5594], ["O", 0.7441, 0.4213, 0.4482], ["O", 0.2861, 0.3265, 0.8158], ["O", 0.3763, 0.3822, 0.5575], ["O", 0.3297, 0.7842, 0.5234], ["Si", 0.3991, 0.8497, 0.3761], ["O", 0.4837, 0.0269, 0.6427], ["O", 0.7068, 0.2525, 0.389], ["O", 0.6173, 0.492, 0.7068], ["O", 0.3807, 0.7669, 0.8057], ["Al", 0.1505, 0.7339, 0.6317], ["O", 0.9633, 0.9743, 0.4054], ["O", 0.8929, 0.4172, 0.5415], ["O", 0.5945, 0.8515, 0.6292], ["O", 0.258, 0.7896, 0.3469], ["Si", 0.6873, 0.493, 0.305], ["O", 0.5389, 0.5768, 0.4036], ["O", 0.764, 0.765, 0.6055], ["Si", 0.948, 0.7668, 0.4774], ["Si", 0.6135, 0.038, 0.8188], ["O", 0.3563, 0.8493, 0.4321], ["O", 0.1416, 0.0982, 0.8667], ["Si", 0.1626, 0.1722, 0.8158], ["O", 0.0869, 0.9071, 0.468], ["O", 0.7361, 0.1927, 0.4981], ["Si", 0.878, 0.1193, 0.778], ["O", 0.9076, 0.879, 0.2538], ["Si", 0.1723, 0.3339, 0.6737], ["O", 0.8147, 0.7869, 0.3419], ["O", 0.433, 0.1386, 0.2315], ["O", 0.6957, 0.2131, 0.5901], ["O", 0.1704, 0.9438, 0.3798], ["O", 0.0163, 0.1578, 0.8051], ["Si", 0.95, 0.595, 0.8241], ["O", 0.2084, 0.1548, 0.4285], ["O", 0.238, 0.8334, 0.7508], ["O", 0.0307, 0.323, 0.3005], ["O", 0.8353, 0.6295, 0.8435], ["Al", 0.4643, 0.8625, 0.6527], ["O", 0.712, 0.7639, 0.866], ["O", 0.062, 0.2507, 0.3841], ["O", 0.5151, 0.3946, 0.2207], ["Si", 0.9532, 0.5741, 0.5459], ["Si", 0.2911, 0.1698, 0.7283], ["Al", 0.7885, 0.2951, 0.4495], ["O", 0.6154, 0.2775, 0.67], ["O", 0.1076, 0.6276, 0.5753], ["Si", 0.3875, 0.8552, 0.7615], ["Al", 0.0105, 0.1514, 0.5868], ["Si", 0.6373, 0.7397, 0.6383], ["O", 0.1846, 0.5847, 0.7589], ["O", 0.1763, 0.2815, 0.619], ["O", 0.4105, 0.7873, 0.7104], ["O", 0.666, 0.1958, 0.8265], ["O", 0.192, 0.889, 0.6149], ["Si", 0.4603, 0.5397, 0.5692], ["Si", 0.2664, 0.2393, 0.5807], ["O", 0.7998, 0.1062, 0.2122], ["O", 0.2084, 0.3771, 0.4533], ["O", 0.1705, 0.0607, 0.2284], ["Al", 0.0263, 0.0488, 0.2518], ["Si", 0.4774, 0.4433, 0.372], ["O", 0.4556, 0.5778, 0.7448], ["O", 0.3059, 0.5406, 0.8508], ["Si", 0.5676, 0.2881, 0.2312], ["O", 0.661, 0.132, 0.2841], ["O", 0.5422, 0.522, 0.8417], ["Al", 0.6744, 0.1193, 0.3435], ["Si", 0.5408, 0.7165, 0.4137], ["O", 0.028, 0.7777, 0.3112], ["O", 0.2846, 0.4363, 0.2583], ["O", 0.3676, 0.3858, 0.9039], ["Si", 0.6072, 0.6149, 0.7319], ["Si", 0.6987, 0.6422, 0.833], ["O", 0.8767, 0.4329, 0.8278], ["O", 0.8715, 0.0525, 0.7269], ["Si", 0.8896, 0.7752, 0.2942], ["O", 0.0635, 0.219, 0.2236], ["O", 0.2364, 0.2676, 0.7073], ["Al", 0.3274, 0.5985, 0.7239], ["O", 0.8478, 0.6046, 0.5743], ["O", 0.3168, 0.7461, 0.6194], ["Si", 0.8075, 0.2512, 0.5482], ["Si", 0.9769, 0.1891, 0.3351], ["O", 0.5457, 0.9735, 0.2088], ["O", 0.2507, 0.4943, 0.6763], ["O", 0.6444, 0.3505, 0.2824], ["Si", 0.379, 0.4511, 0.852], ["O", 0.7419, 0.1319, 0.6708], ["O", 0.9806, 0.6404, 0.768], ["O", 0.4509, 0.7387, 0.3743], ["Si", 0.6804, 0.3825, 0.3967], ["O", 0.2742, 0.9779, 0.2946], ["O", 0.3499, 0.1774, 0.6029], ["Si", 0.2982, 0.1023, 0.2615], ["O", 0.6686, 0.7353, 0.6929], ["O", 0.9888, 0.6572, 0.4969], ["O", 0.0123, 0.2781, 0.6808], ["O", 0.5395, 0.9635, 0.8668], ["O", 0.5225, 0.3407, 0.3925], ["O", 0.276, 0.0586, 0.692], ["O", 0.9224, 0.2157, 0.5596], ["O", 0.0256, 0.0966, 0.3096], ["O", 0.08, 0.4616, 0.2241], ["O", 0.0889, 0.6557, 0.6839], ["O", 0.4504, 0.2584, 0.7417], ["O", 0.8553, 0.7831, 0.5174], ["O", 0.9648, 0.3721, 0.4454], ["O", 0.7129, 0.3614, 0.7545], ["O", 0.861, 0.7251, 0.4287], ["O", 0.5077, 0.5918, 0.6226], ["Si", 0.3443, 0.7419, 0.4701], ["O", 0.5192, 0.9931, 0.3631], ["O", 0.7517, 0.498, 0.3564], ["Si", 0.6686, 0.1157, 0.2286], ["Al", 0.233, 0.6241, 0.8251], ["Si", 0.1985, 0.2795, 0.4081], ["H", 0.4588, 0.9645, 0.2146], ["H", 0.1427, 0.5254, 0.2017], ["H", 0.0968, 0.2273, 0.1915], ["H", 0.8826, 0.19, 0.2078], ["H", 0.4982, 0.8668, 0.8662], ["H", 0.21, 0.0778, 0.8764], ["H", 0.7999, 0.8401, 0.8714], ["H", 0.2778, 0.3182, 0.9129]]}, "definitions": "The barrier for holes is the channel's valence edge less the insulator's, and that for electrons is the insulator's conduction edge less the channel's. By our own rule, the glass's valence edge passes over one filled level for every 20 anions, which in oxides usually puts it 0.2 to 0.7 eV under the highest, and with nitrogen can put it further. Its conduction edge passes over up to as many empty levels that are spread over fewer than ten atoms.", "run_times": ["r²SCAN and HSE06 on the channel in our DFT code, 2 runs (3 to 12 atoms): 10 to 58 s each on 16 vCPUs (AMD EPYC).", "melt, quench and vibrations of the glass with PET-MAD, 6 runs (116 atoms): 2,184 to 2,346 s each on 4 vCPUs (AMD EPYC).", "r²SCAN relaxation of the glass in our DFT code, 6 runs (116 atoms): 107 to 225 s each on 16 vCPUs (AMD EPYC, Intel Xeon).", "levels of the glass in our DFT code, once with HSE06 and twice with dielectric-dependent PBE0, 6 runs (116 atoms): 189 to 423 s each on 16 vCPUs (AMD EPYC).", "melt and quench of the film with PET-MAD, 16 runs (157 atoms): 2,177 to 3,056 s each on 4 vCPUs (AMD EPYC).", "relaxation of the sheet on the film with PET-MAD and D3, 16 runs (193 atoms): 630 to 1,792 s each on 4 vCPUs (AMD EPYC).", "r²SCAN+rVV10 relaxation of the stack in our DFT code, 16 runs (193 atoms): 75 to 249 s each on 16 vCPUs (AMD EPYC, Intel Xeon)."]}